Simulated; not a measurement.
{"formula": "RbTmO2", "space_group": "R-3m", "property": "band gap", "method": {"name": "HSE06, without phonons or spin–orbit coupling", "program": "our DFT code"}, "notes": ["Real 4f levels can lie within the gap, and absorb light below it.", "Coordinates of k are in the reciprocal axes of the conventional cell.", "The remaining notes are on the crystal's structure and ground state.", "Tm is calculated as trivalent, with its 4f electrons held in the core, so their moment and levels are left out. Its PAW file is pslibrary's, regenerated with an added f projector that was set by agreement with VASP.", "Tm's empty 4f level may really lie below the conduction band, and narrow the gap."], "values": {"band_gap_eV": 5.16, "gap_type": "indirect", "valence_top_at": "Γ", "conduction_bottom_at": "zone-boundary point k = (0, 0.5, 1)", "least_direct_gap_eV": 5.37, "least_direct_gap_at": "Γ"}, "structure": {"cell": {"a": 3.413, "c": 19.455}, "sites": [["Rb", "3a", 0, 0, 0], ["Tm", "3b", 0, 0, 0.5], ["O", "6c", 0, 0, 0.2244]], "relaxed_in": "r²SCAN", "starting_structure": "a measured one from the Crystallography Open Database"}, "ground_state": {"method": "r²SCAN", "program": "our DFT code", "energy_above_hull_meV_per_atom": 0, "band_gap_eV": 4.17, "magnetic_order_without_4f_moments": "none"}, "notes_on_the_results": {"on_the_method": {"known_error": "In our tests on crystals other than halides to which it gave 4 to 6 eV, HSE06 missed 14 measured band gaps by 0.4 eV on average, nearly always too narrow, and 28 edges of absorption by as much, either way."}}, "run_times": {"this_property": ["Our DFT code, HSE06 single point with band energies (4 atoms, 100 k-points, bands at 3 k-points): 22 s on 16 vCPUs (AMD EPYC)."]}}